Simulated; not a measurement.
{"property": "adsorption energy", "adsorbate": "SiMe3(NMe2)", "adsorbate_name": "(dimethylamino)trimethylsilane", "adsorbate_formula": "C5H15NSi", "surface": "bare monoclinic ZrO₂(001)", "series": ["Adsorption of SiMe3(NMe2) on monoclinic ZrO₂(001), changing how the surface is ended"], "definition": "The energy of the slab with one adsorbate, less those of the relaxed clean slab and the free adsorbate, so that a negative one means binding. It has no zero-point, thermal or spin–orbit term.", "method": "Plane-wave PAW DFT, with a dipole correction and Gaussian smearing of 0.01 eV, extrapolated to none. r²SCAN+rVV10 relaxed the slabs at a cutoff of 570 eV with the Γ point. rev-vdW-DF2, RPBE-D3, HSE06-D3 and ωB97M-V are self-consistent single points on those structures, at 510 eV (570 for ωB97M-V). D3 is the dftd3 library's, with zero damping for RPBE and Becke–Johnson damping for HSE06. The free adsorbate is in a box, at Γ, relaxed from a conformer that the learned potential OrbMol chose. The DFT code's cutoffs are the middle of a smooth edge, and its single points have its search for lower electronic states. The slab's runs have no spin, and that with the adsorbate was tested for a magnetic state.", "slab": "The slab was cut from the bulk crystal, with 4 trilayers, of which the lowest is held. Its back is bare and relaxed. Its cell has 64 O and 32 Zr, and one adsorbate on one side, which is 0.93 per nm².", "search": "The learned potential PET-MAD with D3 and another learned potential proposed poses from 240 starts and 48 further moves. DFT took a few steps in 10 trials, and went on to relax 2. The search was for the whole molecule, and didn't look for its reactions, whose products may lie much lower. Starts were put in contact, so a barrier may lie between the gas and a structure here.", "known_errors": "Against 25 measured energies of small molecules on bare MgO, TiO₂ and ZnO, r²SCAN+rVV10 passed our check. It missed them by 0.12 eV on average (20% of their mean), always binding too strongly, and changes between like cases by 0.08 eV (23%). The other methods' errors in the energies were 9% in rev-vdW-DF2, 17% in RPBE-D3, 24% in HSE06-D3 and 19% in ωB97M-V. None of those adsorbates had Si, so this case counts as unchecked. In 76 adsorptions of molecules on silicon and, less often, its oxide and nitride, mostly weak ones, the mean differences from our values corrected to CCSD(T) were 8% (0.05 eV) for r²SCAN+rVV10, 10% for rev-vdW-DF2, 12% for ωB97M-V, 15% for RPBE-D3 and 17% for HSE06-D3. In 70 random cases, two searches that were at least as thorough as this one differed by over 0.05 eV in five (by up to 1.2 eV, or about 50%), and in a sixth only one of them found a minimum with the molecule whole. So a lower structure is missed in a few per cent or more. In 25 cases, 1.3 to 2 times the area moved the energy by 0.02 eV on average (1%), and 0.19 at most. In 27 cases on nine crystalline faces, a slab half as thick again moved it by 0.01 eV on average (1%) and 0.08 at most, but on rutile TiO₂(110) the thickness moved it by up to 0.3 eV (12%).", "notes": ["The energies here count from a higher, metastable form."], "adsorption_energy_eV": {"r²SCAN+rVV10": -1.76, "rev-vdW-DF2": -1.44, "RPBE-D3": -1.4, "HSE06-D3": -2.03, "ωB97M-V": -1.91}, "agreement": "The 5 functionals agree on the sign. They span 0.63 eV, or 36% of r²SCAN+rVV10's value.", "in_r²SCAN+rVV10": {"geometry": {"about": "A bond here is a distance within 0.4 Å of the sum of two covalent radii, or 0.3 Å with H.", "binding": "Its N is bonded to 1 Zr of the surface. Within the slab 1 Zr–O bond opened and 1 Zr–O bond formed.", "bonds_to_the_surface": {"adsorbate N (which had bonds to 2 C and 1 Si) to surface Zr (which had bonds to 5 O)": {"ang": [2.43], "bond_index_ICOBI": [0.36]}}, "height_of_its_lowest_N_over_the_outermost_O_ang": 1.6, "its_most_changed_bonds_free_and_adsorbed_ang": {"Si–N": [[1.735, 1.83]], "C–N": [[1.449, 1.489], [1.449, 1.487]], "Si–C": [[1.869, 1.846], [1.869, 1.858], [1.877, 1.869]]}, "angles_free_and_adsorbed_deg": {"at its bonded N": [[111.6, 120.0, 120.1], [107.2, 108.0, 109.8]]}, "largest_move_in_the_slab_but_for_H_ang": {"O": 1.9}, "shortest_distance_to_its_periodic_images_ang": 5.68}, "parts_of_the_energy_eV": {"straining_the_slab": 0.41, "straining_the_adsorbate": 0.32, "between_its_periodic_images_without_the_slab": 0.0, "joining_the_two_in_those_shapes": -2.49}, "rVV10's_term_within_the_whole_eV": -0.55, "bader_charges_e": {"net_on_the_adsorbate's_atoms": 0.06, "at_its_closest_bonds_before_and_after": {"adsorbate N (which had bonds to 2 C and 1 Si)": [-1.51, -1.49], "surface Zr (which had bonds to 5 O)": [2.61, 2.58]}}, "dipole_of_the_free_adsorbate_debye": 0.21, "shift_of_the_vacuum_level_on_adsorption_eV": -1.02, "other_relaxed_structures": [{"binding": "1 of its C is bonded to 1 Zr of the surface.", "closest_bonds": ["adsorbate C (which had bonds to 3 H and 1 Si) to surface Zr (which had bonds to 5 O), 2.90 Å"], "energy_from_the_same_zero_eV": -0.9}], "structure": {"about": "In Å, from the slab's nearest atom, with z along the outward normal.", "cell_ang": [[10.255, 0.0, 0.0], [0.0, 10.464, 0.0], [0.0, 0.0, 31.0]], "adsorbate": ["Si -3.21 1.86 2.84", "C -1.93 2.98 2.13", "H -1.10 2.44 1.65", "H -2.36 3.69 1.42", "H -1.48 3.58 2.93", "C -4.75 2.76 3.35", "H -4.46 3.59 4.01", "H -5.45 2.13 3.91", "H -5.27 3.19 2.49", "C -2.52 0.95 4.32", "H -3.17 0.15 4.69", "H -2.40 1.67 5.14", "H -1.54 0.51 4.13", "C -2.58 -0.46 1.57", "N -3.61 0.61 1.57", "C -4.91 -0.01 1.94", "H -2.77 -1.15 0.74", "H -2.63 -1.06 2.49", "H -1.58 -0.04 1.46", "H -5.74 0.65 1.69", "H -4.94 -0.24 3.01", "H -5.02 -0.97 1.43"], "nearest_atoms_of_the_slab": ["O 0.00 0.00 0.00", "O -4.72 -2.72 0.06", "O 0.51 2.81 0.05", "O -1.96 5.29 -0.20", "O -4.90 2.81 0.16", "Zr -3.75 1.53 -0.68", "O -7.07 0.01 -0.30", "O -2.11 -2.50 -1.44", "Zr -5.84 -1.36 -1.06", "Zr -0.75 3.90 -1.01", "O -4.23 -0.17 -1.71", "O -2.26 2.56 -1.43", "Zr -0.27 -1.56 -1.15", "Zr -3.42 -3.89 -0.88", "O -7.03 5.24 -0.08", "Zr -5.99 3.94 -1.11", "Zr 1.47 1.18 -0.77", "O -1.43 -0.48 -2.79"]}}, "orbital_levels_from_the_vacuum_eV": {"about": "A thin slab's edges differ from a thick crystal's, and may be those of either face. An empty level within 1.2 eV of the vacuum is left out.", "r²SCAN+rVV10": {"clean_slab_over_the_whole_zone": {"highest_filled": -7.34, "lowest_empty": -3.36}, "free_adsorbate": {"highest_filled": -4.97}, "with_the_adsorbate_on_the_mesh": {"highest_filled": -6.31, "lowest_empty": -2.34, "shares_of_those_on_the_adsorbate": [0.04, 0.0]}}, "HSE06": {"clean_slab_over_the_whole_zone": {"highest_filled": -8.05, "lowest_empty": -2.99}, "free_adsorbate": {"highest_filled": -5.67}, "with_the_adsorbate_on_the_mesh": {"highest_filled": -7.03, "lowest_empty": -1.99, "shares_of_those_on_the_adsorbate": [0.05, 0.0]}}}, "runs_below": "They are those on the slab with its adsorbate, and any that ran out of memory. The references' had like inputs, and are left out with their warnings. The first steps were stopped after six on purpose, which the DFT code can call a failure.", "run_times": ["relaxations with a learned potential, and not DFT (118 atoms): 25 s on one shared H100.", "search for poses with the learned potential PET-MAD-S 1.6.0 and D3 (118 atoms): 1,036 s on 16 vCPUs (Intel Xeon).", "r²SCAN+rVV10 first steps from several poses in the DFT code, 3 runs (118 atoms): 206 to 358 s each on 8 vCPUs (AMD EPYC, Intel Xeon).", "r²SCAN+rVV10 relaxation, 2 runs (118 atoms): 101 to 102 s each on 8 vCPUs (AMD EPYC).", "r²SCAN+rVV10 single point, 2 runs (118 atoms): 233 to 379 s each on 8 vCPUs (AMD EPYC, Intel Xeon).", "rev-vdW-DF2 and RPBE single points (118 atoms): 36 s on 8 vCPUs (AMD EPYC).", "HSE06 single point (118 atoms): 360 s on 8 vCPUs (AMD EPYC).", "run in the DFT code that needed more memory: 1,050 s on 8 vCPUs (Intel Xeon).", "ωB97M-V single point (118 atoms): 865 s on 16 vCPUs (AMD EPYC)."]}